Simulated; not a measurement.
{"formula": "AgAuTe4", "space_group": "P2/c", "property": "plasma frequency and Fermi velocity", "method": {"name": "r²SCAN+rVV10", "program": "The DFT code and BoltzTraP2 26.3.1", "known_error": "In our tests on 28 metals, its plasma frequencies missed the measured ones by 13% in the median and were mostly too high, most of all in the magnets Fe and FeSn, at 1.7 and 2.6 times the measured."}, "notes": ["BoltzTraP2 interpolated the bands from 1308 irreducible k-points. The sums over the Fermi surface are at 300 K, without spin–orbit coupling. The plasma frequency is Drude's, unscreened. All electrons are taken to have one mean free path λ, which isn't calculated. Correlations that make electrons heavier are left out.", "The remaining notes are on the crystal's structure and ground state.", "r²SCAN+rVV10 puts Cu's and Ag's filled d levels too high, so such a compound's gap is typically 0.6 to 1.1 eV too narrow, and can close."], "caution": "Some of these results are doubtful; see the notes after them.", "structure": {"cell": {"a": 8.928, "b": 4.51, "c": 10.204, "beta": 124.06}, "sites": [["Ag", "2e", 0, 0.0196, 0.25], ["Au", "2b", 0.5, 0.5, 0], ["Te", "4g", 0.2036, 0.4686, 0.2046], ["Te", "4g", 0.3071, 0.0992, 0.0453]], "relaxed_in": "r²SCAN+rVV10", "starting_structure": "a measured one from the Crystallography Open Database"}, "values": {"plasma_frequency_eV": 0.69, "rms_fermi_velocity_1e5_m_per_s": 3.6, "resistivity_times_mean_free_path_1e-16_ohm_m2": 397, "lowest_plasma_frequency_eV": 0.5, "highest_plasma_frequency_eV": 0.78, "resistivity_times_mean_free_path_along_best_axis_1e-16_ohm_m2": 326, "resistivity_times_mean_free_path_along_worst_axis_1e-16_ohm_m2": 643}, "ground_state": {"method": "r²SCAN+rVV10", "program": "dft", "energy_above_hull_meV_per_atom": 0, "magnetic_order": "none"}, "notes_on_the_results": {"notes": ["The plasma frequency is 0.78 eV at 6° from [101], 0.75 at 3° from [10−1] and 0.50 along b, with a root mean square of 0.69. On their own k-mesh, these sums have 0.040 states per eV and atom at the Fermi level.", "The resistivity times λ is 326 × 10⁻¹⁶ Ω m² at 4° from the normal to the ab plane, 342 at 4° from a and 643 along b, with a harmonic mean of 397.", "In this method it has few carriers, whose number rests on a slight overlap of the bands, so these figures are only rough."]}, "run_times": {"this_property": ["r²SCAN+rVV10 single point with band energies, 8 runs (12 atoms, 144 k-points): from 16 s (bands at 63 k-points) to 52 s (bands at 654 k-points) on 16 vCPUs (AMD EPYC), summing to 4.2 min.", "BoltzTraP2, band interpolation and Boltzmann transport, 4 runs (12 atoms, 4 bands): from 2 s (63 irreducible k-points) to 10 s (1,308 irreducible k-points) on 4 vCPUs (AMD EPYC), summing to 18 s.", "Together these used 68 vCPU-minutes."]}}